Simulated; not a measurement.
{"formula": "YAgMgF6", "space_group": "P4_2nm", "property": "Bader charges", "method": {"name": "r²SCAN, with Bader's analysis of the density", "program": "our DFT code", "known_error": "In our tests on over 100 crystals, our DFT code's and VASP's mean charges of an element differed by 0.01 e in the median, and by about 0.3 e at most, in perchlorates, where our DFT code's match a calculation with all the electrons."}, "notes": ["A Bader charge is not an oxidation state: in a salt it's usually smaller, and in an alloy it also counts how the atoms share the space.", "Our own script averages the atoms' charges, and gives any maximum of the density on a bond between two like atoms of a non-metal or metalloid to those atoms.", "The remaining notes are on the crystal's structure and ground state.", "r²SCAN puts Cu's and Ag's filled d levels too high, so such a compound's gap is typically 1 to 2 eV too narrow, and can close."], "structure": {"cell": {"a": 5.111, "c": 10.054}, "sites": [["Ag", "2a", 0, 0, 0], ["Y", "2a", 0, 0, 0.3283], ["Mg", "2a", 0, 0, 0.6669], ["F", "4c", 0.1736, 0.1736, 0.5092], ["F", "4c", 0.2011, 0.2011, 0.8031], ["F", "4c", 0.2267, 0.2267, 0.1856]], "relaxed_in": "r²SCAN", "starting_structure": "a calculated one from the Alexandria database"}, "values": {"mean_charges_e": {"Ag": 0.79, "Y": 2.4, "Mg": 1.8, "F": -0.83}, "mean_basin_volumes_Å3": {"Ag": 19.7, "Y": 12.6, "Mg": 4.6, "F": 15.7}}, "ground_state": {"method": "r²SCAN", "program": "our DFT code", "energy_above_hull_meV_per_atom": 92, "magnetic_order": "none"}, "run_times": {"this_property": ["Our DFT code, r²SCAN single point with Bader charges (18 atoms, 150 k-points): 28 s on 4 vCPUs (AMD EPYC)."]}}